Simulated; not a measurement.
{"formula": "La3Y2Mg", "space_group": "P4/mmm", "property": "Bader charges", "method": {"name": "r²SCAN, with Bader's analysis of the density", "program": "our DFT code", "known_error": "In our tests on over 100 crystals, our DFT code's and VASP's mean charges of an element differed by 0.01 e in the median, and by about 0.3 e at most, in perchlorates, where our DFT code's match a calculation with all the electrons."}, "notes": ["Sites are numbered by element in the order of the structure's list, and are given only where an element's atoms differ by 0.05 e or more.", "A range is over the atoms of one site, which the magnetic order or its distortion makes unlike.", "A Bader charge is not an oxidation state: in a salt it's usually smaller, and in an alloy it also counts how the atoms share the space.", "Our own script averages the atoms' charges, and gives any maximum of the density on a bond between two like atoms of a non-metal or metalloid to those atoms.", "Electrons between the atoms, as in an electride, count as an atom's unless the density has a maximum there.", "The remaining notes are on the crystal's structure and ground state.", "r²SCAN can give a metal moments that are too large, or that the real one lacks, and can choose the wrong order."], "caution": "The crystal's structure or ground state is in some doubt; see the notes after the results.", "structure": {"cell": {"a": 3.849, "c": 14.043}, "sites": [["La", "1a", 0, 0, 0], ["La", "2g", 0, 0, 0.3525], ["Y", "2h", 0.5, 0.5, 0.1738], ["Mg", "1d", 0.5, 0.5, 0.5]], "relaxed_in": "r²SCAN", "starting_structure": "a calculated one from the Alexandria database"}, "values": {"mean_charges_e": {"La": 0.25, "Y": -0.08, "Mg": -0.59}, "charges_of_unlike_sites_e": {"La1": 0.06, "La2": 0.34, "Y": {"from": -0.11, "to": -0.05}}, "mean_basin_volumes_Å3": {"La": 35.8, "Y": 35.8, "Mg": 29.1}}, "ground_state": {"method": "r²SCAN", "program": "our DFT code", "energy_above_hull_meV_per_atom": 38, "magnetic_order": "ferromagnetic"}, "notes_on_the_results": {"notes": ["The remaining notes are on the crystal's structure and ground state.", "In its magnetic order, a distortion shifts atoms by up to 0.04 Å, which is averaged out in the structure that is given."]}, "run_times": {"this_property": ["Our DFT code, r²SCAN single point with Bader charges (6 atoms, 486 k-points, spin-polarised): 2.3 min on 4 vCPUs (AMD EPYC)."]}}